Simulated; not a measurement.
{"formula": "LiTl2AgTe4", "space_group": "I-4", "property": "refractive index and optical absorption", "method": {"name": "r²SCAN+rVV10 by independent particles, moved to HSE06's gap, without excitons, local fields, phonons or spin–orbit coupling", "program": "dft", "known_error": "In our tests on 54 crystals with direct gaps over 1.2 eV, it missed the refractive index measured below the gap by 3% on average, while Abbe numbers were about a quarter too high, and absorption near the edge was often only half the measured."}, "notes": ["The onsets share the error of HSE06's gap. In our tests on 56 compounds of Tl, Pb or Bi, HSE06 without spin–orbit coupling missed the measured gap by 0.5 eV on average, and was usually too wide.", "The remaining notes are on the crystal's structure and ground state.", "The ground state's two gaps alone don't show whether spin–orbit coupling has inverted the bands.", "r²SCAN+rVV10 puts Cu's and Ag's filled d levels too high, so such a compound's gap is typically 0.6 to 1.1 eV too narrow, and can close.", "With spin–orbit coupling a gap in r²SCAN+rVV10 is usually too narrow, unless the bands are inverted, so it needn't be nearer the real one than the gap without."], "caution": "Some of these results are doubtful; see the notes after them.", "values": {"refractive_index_at_long_wavelengths": 3.33, "electronic_permittivity": 11.1, "refractive_index_at_589_nm": 3.0, "refractive_index_at_589_nm_by_polarisation": {"across c": 2.99, "along c": 3.03}, "birefringence_at_long_wavelengths": 0.048, "birefringence_at_589_nm": 0.035, "abbe_number": null, "onset_of_direct_absorption_at_1_per_μm_eV": 0.82, "onset_above_band_gap_eV": 0.03, "onset_of_direct_absorption_at_10_per_μm_eV": 1.58, "direct_absorption_at_589_nm_per_μm": 39, "efficiency_of_an_ideal_solar_cell_0.5_μm_thick_by_direct_absorption_percent": 24.9}, "structure": {"cell": {"a": 6.487, "c": 12.952}, "sites": [["Li", "2a", 0, 0, 0], ["Tl", "2b", 0, 0, 0.5], ["Tl", "2c", 0, 0.5, 0.25], ["Ag", "2d", 0, 0.5, 0.75], ["Te", "8g", 0.2338, 0.2474, 0.8761]], "relaxed_in": "r²SCAN+rVV10", "starting_structure": "a calculated one from the Open Quantum Materials Database"}, "ground_state": {"method": "r²SCAN+rVV10", "program": "dft", "energy_above_hull_meV_per_atom": 71, "magnetic_order": "none"}, "notes_on_the_results": {"notes": ["Every transition is moved up by 0.38 eV, which makes the least direct gap 0.79 eV, as in HSE06. That is also its band gap.", "The transition across r²SCAN+rVV10's least direct gap, at Γ, is allowed: its Kane energy 2|p|²/m is 6.71 eV, as a mean over polarisations (7.0 across c and 6.1 along c). That is summed over the 3 transitions within about 0.03 eV of the lowest.", "The polarisations' onsets lie close together: their spread, from where one reaches 1 per μm to where all do, is 0.01 eV.", "Up to 8 eV, the mean ε₂, smoothed by 0.1 eV, has peaks of 14 at 1.9 eV and 9.9 at 5.6 eV.", "Light of 589 nm lies above the direct gap, so the index there is the real part of a complex one, which we haven't tested and which can change fast with the wavelength. The mean index doesn't rise from 656 nm to 486, where it is 3.92 and 2.68, so it has no Abbe number.", "Sunlight (AM1.5G) offers 54.9 mA/cm² above the band gap of 0.79 eV, of which a film 500 nm thick on a mirror, with no reflection at its front, absorbs 53.2. With only the radiative loss of a perfect absorber with that gap, a film's efficiency would be 24.9%.", "Spin–orbit coupling, which is left out, narrows the least direct gap by 0.29 eV, and may move the onsets by as much. A solar cell's efficiency could be far from this one.", "Spin–orbit coupling may invert these bands, which would make this spectrum's edge false."]}, "run_times": {"this_property": ["HSE06 single point with band energies (8 atoms, 75 k-points, bands at 2 k-points): 12 s on 16 vCPUs (AMD EPYC).", "HSE06 single point (8 atoms, 75 k-points): 17 s on 16 vCPUs (AMD EPYC).", "r²SCAN+rVV10 single point with independent-particle optics (8 atoms, 128 k-points, 104 bands, k·p interpolation between the k-points): 90 s on 4 vCPUs (Intel Xeon).", "r²SCAN+rVV10 single point with independent-particle optics (8 atoms, 128 k-points, 1 k-point for the optics, 12 empty bands): 70 s on 4 vCPUs (Intel Xeon).", "Together these used 18 vCPU-minutes."]}}